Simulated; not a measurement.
{"material": "amorphous Ni₅₁Cu₃₀P₁₉", "family": "amorphous metals", "design": {"base": "Ni", "second": "P", "second_percent": 19, "third": "Cu", "third_percent": 30, "fourth": null, "fourth_percent": 0}, "nominal_atomic_percent": {"Cu": 30.0, "Ni": 51.0, "P": 19.0}, "method": "One cell of this glass, which learned potentials quenched from the melt and DFT then relaxed. One cell's values scatter about the glass's. So fast a quench leaves more disorder than a real glass has, and the composition may really crystallise or unmix. VASP then calculated the cells in r²SCAN at one k-point, without spin. A cell counts as relaxed if no force is over 0.15 eV/Å. For the moduli, our DFT code relaxed the atoms of this cell further, to a tolerance of 0.01 eV/Å, in r²SCAN at one k-point, at VASP's volume and with spin treated as in VASP. No atom moved by more than 0.10 Å. Our DFT code then relaxed the atoms again under each of six strains, at ±1%. A cell gives no moduli if an atom then moves by over 0.15 Å. One k-point is coarse for a metal, so a finer mesh could move the moduli either way. The moduli are Voigt's averages, an upper bound. Neighbours are counted within the mean of their solid-angle shells (but within 0.4 Å of the sum of their covalent radii for a pair of B or P with B, Si, P or Ge), and their means are over the atoms. The mean bond length averages each kind of bond's median. The formation energy is from the elements' crystals and molecules, whose runs had their own cutoff and k-meshes, with no correction.", "check_against_measurements": {"summary": "Against measurements on amorphous metals, this method's mean error, and its root-mean-square error in a change, were: density 3% high and 9% (31 cases); Young's modulus 9% low and 17% (58 cases, and 2 with no value). Over amorphous materials of all sorts, they were 1% high and 2% for 50 bond lengths, and 1% high and 13% for 53 coordination numbers. No formation energy or thermal conductivity was compared. Magnetisations were compared almost only for alloys rich in Fe, Co and Ni. The spins start parallel, so a dilute alloy can keep a moment here and really be no ferromagnet, as Co₄₅Y₅₅ did, with 0.12 T. Moduli for which DFT relaxed the atoms under strain, as here, weren't compared with measurements. In those that were, a learned potential proposed how the atoms shift, which relaxes them less fully, and so gives stiffer values. So this record's method is probably further below measured moduli, on average, than that comparison shows.", "properties": {"density": {"bar": "missed, with an error in a change of 9%, against a bar of 5.5% and 80% for predicting no change", "least_change_taken_as_resolved": "10%"}, "Young's modulus": {"bar": "unchecked", "least_change_taken_as_resolved": "22%"}}}, "atoms_in_the_cell": {"Cu": 31, "Ni": 52, "P": 19}, "density_g_per_cm3": 8.155, "youngs_modulus_gpa": 78.122, "mean_coordination": 11.765, "mean_bond_length_angstrom": 2.48, "formation_energy_ev_per_atom": -0.189, "bulk_modulus_gpa": 176.251, "shear_modulus_gpa": 27.389, "failures": [], "structure_from_the_learned_potential": {"cubic_cell_side_angstrom": 10.465, "positions_angstrom": {"Cu": [[0.978, 10.407, 3.03], [0.833, 6.416, 1.065], [0.225, 6.491, 3.424], [4.796, 5.972, 1.824], [8.854, 7.405, 10.128], [0.772, 4.313, 2.362], [4.862, 3.894, 0.684], [9.699, 0.542, 1.317], [5.216, 1.997, 2.169], [3.271, 10.028, 4.17], [3.189, 1.988, 0.053], [6.334, 1.911, 5.828], [7.909, 8.831, 8.351], [7.285, 2.234, 3.551], [1.403, 2.371, 3.774], [1.033, 2.106, 1.344], [9.654, 8.699, 3.703], [0.609, 5.402, 5.621], [5.135, 4.047, 3.526], [4.154, 6.118, 7.283], [10.406, 8.591, 1.376], [10.248, 8.83, 7.41], [3.082, 3.469, 2.335], [4.009, 2.027, 4.513], [2.872, 7.65, 0.593], [1.153, 9.152, 5.281], [2.208, 4.702, 7.264], [1.672, 10.039, 8.487], [4.586, 6.331, 9.733], [3.035, 1.094, 2.33], [2.795, 4.296, 4.759]], "Ni": [[4.234, 10.134, 10.071], [7.624, 2.984, 7.8], [7.976, 9.291, 1.182], [7.158, 8.614, 3.673], [9.645, 2.827, 10.035], [6.048, 0.163, 8.195], [9.318, 5.019, 0.81], [7.12, 5.355, 7.034], [9.567, 1.292, 3.666], [2.222, 5.99, 9.238], [3.136, 8.093, 8.683], [7.334, 4.08, 4.933], [5.59, 9.943, 1.691], [8.608, 7.008, 2.157], [5.498, 8.138, 7.764], [9.199, 10.152, 5.602], [6.183, 8.274, 10.183], [10.39, 4.132, 8.006], [4.998, 3.679, 6.924], [4.175, 6.551, 4.688], [3.992, 1.576, 8.191], [9.248, 2.955, 2.039], [1.651, 2.412, 8.504], [8.725, 6.158, 4.903], [1.576, 7.12, 7.064], [7.016, 3.92, 1.764], [6.638, 6.004, 3.383], [9.837, 9.725, 9.702], [0.939, 2.905, 6.118], [2.631, 5.896, 2.802], [1.686, 10.117, 0.534], [6.869, 5.983, 0.463], [7.391, 1.396, 1.231], [4.691, 0.184, 6.094], [1.97, 8.231, 2.913], [2.329, 0.714, 6.366], [6.947, 9.562, 6.129], [3.42, 8.447, 6.188], [8.368, 5.046, 9.114], [9.798, 3.84, 4.288], [5.994, 4.428, 9.055], [4.624, 8.122, 2.952], [8.152, 1.017, 9.321], [8.918, 2.21, 5.848], [0.75, 7.845, 9.41], [3.615, 3.938, 9.08], [1.221, 4.077, 10.314], [10.15, 0.969, 7.654], [5.852, 0.273, 3.954], [6.455, 7.207, 5.624], [9.466, 6.477, 7.341], [5.692, 2.036, 9.873]], "P": [[2.919, 5.162, 0.683], [6.496, 7.645, 1.813], [2.057, 7.023, 4.846], [5.577, 5.178, 5.477], [8.583, 4.965, 2.927], [7.506, 3.256, 10.182], [3.904, 9.879, 7.902], [3.083, 2.743, 6.642], [8.582, 8.054, 5.918], [10.451, 5.794, 9.389], [9.017, 4.352, 6.38], [7.89, 0.104, 3.017], [5.196, 8.833, 4.967], [3.441, 9.493, 1.696], [0.422, 0.941, 5.383], [6.485, 10.445, 10.275], [6.724, 6.6, 8.787], [0.459, 1.112, 9.754], [7.919, 0.811, 7.169]]}}, "structure_relaxed_by_dft": {"cubic_cell_side_angstrom": 10.454, "positions_angstrom": {"Cu": [[0.96, 10.425, 3.038], [0.823, 6.415, 1.083], [0.202, 6.582, 3.462], [4.804, 6.016, 1.764], [8.87, 7.401, 10.096], [0.726, 4.364, 2.404], [4.877, 3.909, 0.7], [9.698, 0.557, 1.305], [5.22, 1.993, 2.139], [3.217, 10.024, 4.198], [3.185, 1.977, 0.063], [6.347, 1.859, 5.852], [7.986, 8.866, 8.305], [7.22, 2.215, 3.566], [1.324, 2.382, 3.733], [1.028, 2.129, 1.356], [9.585, 8.827, 3.636], [0.557, 5.356, 5.643], [5.041, 4.143, 3.446], [4.22, 6.089, 7.282], [10.426, 8.595, 1.367], [10.417, 8.865, 7.427], [3.014, 3.466, 2.266], [4.043, 2.04, 4.438], [2.829, 7.698, 0.545], [1.101, 9.096, 5.219], [2.342, 4.612, 7.185], [1.819, 10.09, 8.673], [4.597, 6.368, 9.713], [3.037, 1.089, 2.348], [2.651, 4.285, 4.655]], "Ni": [[4.197, 10.102, 10.106], [7.499, 2.928, 7.825], [7.99, 9.308, 1.099], [7.141, 8.583, 3.698], [9.616, 2.848, 9.936], [6.065, 0.206, 8.176], [9.292, 4.996, 0.792], [7.011, 5.355, 7.045], [9.461, 1.245, 3.694], [2.23, 5.937, 9.163], [3.132, 8.037, 8.636], [7.301, 4.07, 4.938], [5.648, 9.876, 1.71], [8.612, 7.029, 2.149], [5.533, 8.122, 7.718], [9.227, 10.114, 5.715], [6.175, 8.289, 10.151], [0.021, 4.197, 7.911], [5.012, 3.601, 7.008], [4.107, 6.441, 4.67], [3.933, 1.513, 8.211], [9.226, 2.941, 2.047], [1.663, 2.428, 8.476], [8.69, 6.13, 4.919], [1.587, 7.031, 7.029], [6.995, 3.926, 1.827], [6.634, 6.015, 3.363], [9.918, 9.718, 9.677], [1.004, 2.869, 6.099], [2.646, 5.92, 2.755], [1.715, 10.164, 0.643], [6.898, 5.983, 0.453], [7.399, 1.434, 1.192], [4.611, 0.241, 6.098], [1.993, 8.237, 2.896], [2.221, 0.601, 6.477], [6.924, 9.574, 6.095], [3.398, 8.403, 6.158], [8.396, 5.001, 9.014], [9.73, 3.801, 4.305], [5.999, 4.473, 9.073], [4.639, 8.057, 3.011], [8.195, 0.933, 9.322], [8.977, 2.242, 5.933], [0.788, 7.792, 9.398], [3.637, 3.935, 9.117], [1.227, 4.05, 10.314], [10.208, 0.958, 7.676], [5.784, 0.247, 3.957], [6.38, 7.153, 5.573], [9.394, 6.584, 7.346], [5.693, 2.069, 9.813]], "P": [[2.922, 5.186, 0.647], [6.505, 7.663, 1.792], [2.021, 6.986, 4.831], [5.505, 5.085, 5.482], [8.582, 4.983, 2.928], [7.505, 3.32, 10.224], [3.989, 9.797, 7.917], [3.15, 2.591, 6.52], [8.512, 8.054, 5.853], [10.453, 5.761, 9.407], [8.903, 4.388, 6.468], [7.794, 0.09, 2.96], [5.177, 8.838, 5.006], [3.491, 9.466, 1.75], [0.41, 0.943, 5.346], [6.434, 0.029, 10.268], [6.842, 6.665, 8.787], [0.499, 1.156, 9.79], [7.954, 0.789, 7.184]]}}, "run_times": ["tight r²SCAN relaxation in our DFT code, 6 runs (98 to 102 atoms): 19 to 73 s each on 16 vCPUs (AMD EPYC, Intel Xeon).", "r²SCAN relaxations in our DFT code at a strain of each sign, 31 runs (98 to 102 atoms): 39 to 137 s each on 16 vCPUs (AMD EPYC, Intel Xeon)."]}